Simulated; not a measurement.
{"formula": "Ba7Cr(BO3)6", "space_group": "P-1", "property": "band gap", "method": {"name": "HSE06, without phonons or spin–orbit coupling", "program": "dft", "known_error": "In our tests on 44 magnetic insulators of 3d metals, HSE06 missed the measured gap, mostly an edge of absorption, by 0.7 eV on average, and was usually too wide."}, "notes": ["The least direct gap is taken within one spin.", "HSE06's band edges were sought on its k-mesh, at points where the ground state's bands lie at or near their edges, and where its own levels pointed to a narrower gap. So a place that symmetry doesn't fix is usually taken from those bands, and is only rough.", "Coordinates of k are in the reciprocal axes of the conventional cell.", "The remaining notes are on the crystal's structure and ground state.", "The crystal's structure is within 0.1 Å of space group R-3.", "r²SCAN+U can choose the wrong magnetic order, or give one to a crystal that really has none.", "With a U, an order of the d orbitals can distort a crystal far more than it really does."], "caution": "The crystal's structure or ground state is in some doubt; see the notes after the results.", "values": {"band_gap_eV": 1.85, "gap_type": "indirect, but nearly direct", "valence_top_at": "near k = (0.24, 0.21, −0.27)", "conduction_bottom_at": "zone-boundary point k = (0.5, −0.5, 0.5)", "least_direct_gap_eV": 1.87, "least_direct_gap_at": "zone-boundary point k = (0.5, −0.5, 0.5)", "sizes_of_the_largest_moments_within_atomic_spheres_μB": {"Cr": 1.77}}, "structure": {"cell": {"a": 8.132, "b": 8.139, "c": 8.207, "alpha": 106.04, "beta": 105.63, "gamma": 105.66}, "sites": [["Ba", "1a", 0, 0, 0], ["Ba", "2i", 0.1707, 0.6593, 0.2667], ["Ba", "2i", 0.2681, 0.172, 0.6627], ["Ba", "2i", 0.3399, 0.729, 0.8281], ["Cr", "1h", 0.5, 0.5, 0.5], ["B", "2i", 0.0664, 0.314, 0.3851], ["B", "2i", 0.3138, 0.3842, 0.0657], ["B", "2i", 0.3817, 0.067, 0.3129], ["O", "2i", 0.002, 0.3106, 0.2119], ["O", "2i", 0.0432, 0.7774, 0.5426], ["O", "2i", 0.2077, 0.0022, 0.3106], ["O", "2i", 0.218, 0.4535, 0.9551], ["O", "2i", 0.2526, 0.4248, 0.4998], ["O", "2i", 0.3105, 0.2086, 0.0009], ["O", "2i", 0.4255, 0.5005, 0.2481], ["O", "2i", 0.4562, 0.96, 0.2212], ["O", "2i", 0.4928, 0.2533, 0.4274]], "relaxed_in": "r²SCAN+U (U = 1 eV on Cr)", "starting_structure": "a guess, made by putting other elements into another crystal's structure, and relaxing or resizing it with learned potentials"}, "ground_state": {"method": "r²SCAN+U", "program": "dft", "energy_above_hull_meV_per_atom": 19, "band_gap_eV": 0.6, "magnetic_order": "ferromagnetic", "kind_of_order_is_decided_in_this_method": false}, "notes_on_the_results": {"notes": ["Both edges belong to the majority spin.", "The remaining notes are on the crystal's structure and ground state.", "The crystal's relaxation began in space group R-3 with 32 atoms in the primitive cell, and didn't keep that symmetry.", "The magnetic order is undecided, since the lowest states are too close to rank with confidence. The spins lie 8.1 Å or more apart and hardly couple, so they would be paramagnetic at all but the lowest temperatures."]}, "run_times": {"this_property": ["HSE06 single point with band energies (32 atoms, 3×3×3 k-mesh, bands at 11 k-points, spin-polarised): 2.9 min on 32 vCPUs (Intel Xeon)."]}}